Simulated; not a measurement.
{"material": "amorphous Hf₀.₆Ti₀.₄O₂ on 4H-SiC", "family": "amorphous insulators on GaN and silicon carbide", "design": {"channel": "4H-SiC", "host": "Hf", "guest": "Ti", "share": 0.4, "nitrogen": 0}, "what": "one cell of amorphous Hf₀.₆Ti₀.₄O₂", "formula": "Hf21Ti14O70", "method": "Quenched from the melt with the learned potential PET-MAD, which also gave the vibrations, and relaxed with its cell in r²SCAN (our DFT code). The gap with vibrations is from one snapshot, so its difference from the gap at rest is noisy. A gap is at Γ. It passes over one filled level for every 20 anions, and up to as many empty ones that are spread over fewer than ten atoms. The optical permittivity is from r²SCAN in VASP.", "check_against_measurements": {"summary": "Barriers for holes were compared with 18 photoemission values from three groups, mostly of simple oxides on GaN. A change of insulator within one group's values was 0.63 eV off, against 1.03 eV for predicting no change, but among the metal oxides alone it was hardly better than predicting no change. Barriers for electrons failed the same check (1.6 eV off, no better than no change), and oxynitrides, the interface's own dipole and the other properties are unchecked.", "properties": {"barrier for holes": {"bar": "missed, with an error in a change of 0.63 eV, where 0.5 was allowed and predicting no change gives 1.03", "least_change_taken_as_resolved": "0.65 eV"}}, "failed": {"barrier for electrons": "an error in a change of 1.63 eV, against a bar of 0.50 and 1.60 for predicting no change"}}, "known_limit": "Against 12 measured cases on GaN and SiC, ten of this method's conduction edges were within about 0.8 eV, as often high as low. MgO's was about 3 eV too low, and that of an oxide of Al and Ti 1.5 eV too high. So a change in the barrier for electrons between insulators was no better than predicting none.", "caveats": ["By our own rule, a cell is partly crystallised if its cations' strongest Bragg peak is over half a perfect crystal's. Glassy ones have 0.15 to 0.4 of it, and some lie between.", "The hybrid's gaps of these glasses can miss those of real films by about 2 eV either way. Silica's is 9.9 eV against a measured 8.9 (Afanas'ev and Stesmans, 2000), and MgO's barriers on GaN are 2.3 eV for holes and 0.1 for electrons, against a measured 1.2 and 2.8 (Supardan and colleagues, 2019)."], "quench_ps": 14.1, "partly_crystallised": false, "density_g_cm3": 6.626, "optical_permittivity_zz": 4.21, "gap_ev": {"r2scan": 3.809, "hse06": 5.07, "dielectric_dependent_pbe0": 5.717, "dielectric_dependent_pbe0_with_vibrations": 5.553}, "cations": {"Hf": {"anions_around": 6.333, "median_bond_angstrom": 2.107}, "Ti": {"anions_around": 5.357, "median_bond_angstrom": 1.931}}, "largest_force_left_ev_angstrom": 0.041, "structure_from_learned_potential": {"lattice_angstrom": [[11.14, 0.0, 0.0], [0.0, 11.14, 0.0], [0.0, 0.0, 11.14]], "sites_fractional": [["O", 0.2468, 0.1581, 0.8523], ["O", 0.9149, 0.673, 0.9579], ["O", 0.2538, 0.7737, 0.6603], ["O", 0.4311, 0.0034, 0.6842], ["O", 0.8109, 0.458, 0.9343], ["O", 0.0794, 0.2462, 0.6316], ["O", 0.1188, 0.0214, 0.6925], ["Ti", 0.6671, 0.3719, 0.4949], ["Ti", 0.6235, 0.6723, 0.7451], ["O", 0.0746, 0.8282, 0.8745], ["Hf", 0.2522, 0.4719, 0.911], ["O", 0.6453, 0.3048, 0.6643], ["O", 0.4211, 0.8166, 0.2365], ["Ti", 0.9655, 0.3835, 0.9418], ["Ti", 0.2287, 0.7637, 0.8267], ["O", 0.6221, 0.7439, 0.295], ["Hf", 0.9103, 0.098, 0.062], ["O", 0.4723, 0.6896, 0.7124], ["O", 0.3676, 0.8751, 0.4426], ["O", 0.0189, 0.5303, 0.526], ["Hf", 0.9551, 0.6956, 0.7833], ["Hf", 0.3865, 0.4897, 0.4112], ["Hf", 0.6057, 0.0928, 0.0688], ["O", 0.2823, 0.5972, 0.2788], ["O", 0.1775, 0.2044, 0.4335], ["O", 0.5387, 0.2533, 0.1039], ["Hf", 0.7031, 0.9019, 0.9121], ["O", 0.0668, 0.4108, 0.2987], ["O", 0.6865, 0.9615, 0.3278], ["O", 0.6327, 0.8589, 0.7454], ["Hf", 0.4241, 0.8363, 0.6133], ["O", 0.3233, 0.8849, 0.8681], ["O", 0.2079, 0.8645, 0.2277], ["O", 0.8524, 0.8594, 0.7928], ["Ti", 0.2889, 0.7552, 0.3392], ["O", 0.1171, 0.3556, 0.8493], ["Hf", 0.4693, 0.4101, 0.1245], ["O", 0.2314, 0.4484, 0.5022], ["O", 0.7856, 0.6618, 0.1559], ["Hf", 0.1833, 0.6154, 0.5728], ["O", 0.3373, 0.4539, 0.7428], ["O", 0.5793, 0.8555, 0.5118], ["O", 0.621, 0.5015, 0.7778], ["Ti", 0.1092, 0.2034, 0.7882], ["Hf", 0.8011, 0.1152, 0.3557], ["Hf", 0.1443, 0.5156, 0.1827], ["Hf", 0.5442, 0.1461, 0.6361], ["O", 0.457, 0.0385, 0.2891], ["O", 0.81, 0.4175, 0.5737], ["O", 0.443, 0.1841, 0.5021], ["Ti", 0.0966, 0.0086, 0.2437], ["O", 0.5098, 0.5214, 0.2744], ["Hf", 0.763, 0.8396, 0.2102], ["Ti", 0.7537, 0.5942, 0.0045], ["O", 0.6821, 0.0524, 0.5839], ["O", 0.5681, 0.0311, 0.8947], ["O", 0.6318, 0.5136, 0.0967], ["O", 0.4093, 0.0359, 0.0491], ["O", 0.1418, 0.729, 0.4344], ["O", 0.9501, 0.8666, 0.243], ["O", 0.4425, 0.4243, 0.9376], ["O", 0.0759, 0.4881, 0.0126], ["Ti", 0.5337, 0.8858, 0.3579], ["Hf", 0.7596, 0.8965, 0.6128], ["O", 0.8949, 0.3119, 0.794], ["O", 0.9641, 0.1077, 0.2467], ["O", 0.6818, 0.2434, 0.4015], ["O", 0.3551, 0.6527, 0.4879], ["O", 0.8469, 0.7138, 0.3856], ["O", 0.9432, 0.7641, 0.5977], ["Hf", 0.0284, 0.0887, 0.5384], ["Ti", 0.6606, 0.5878, 0.2606], ["O", 0.0994, 0.9736, 0.4135], ["O", 0.4651, 0.2254, 0.7852], ["O", 0.0668, 0.6714, 0.1686], ["O", 0.8982, 0.0315, 0.6649], ["O", 0.0627, 0.9819, 0.0778], ["O", 0.6745, 0.7071, 0.9127], ["Ti", 0.3521, 0.9632, 0.1821], ["O", 0.5199, 0.4396, 0.5159], ["O", 0.9305, 0.2172, 0.4522], ["Hf", 0.8441, 0.596, 0.5257], ["O", 0.2675, 0.6471, 0.9318], ["Ti", 0.4808, 0.3937, 0.78], ["O", 0.8533, 0.5636, 0.7281], ["O", 0.8494, 0.8843, 0.0444], ["O", 0.8772, 0.9705, 0.4594], ["O", 0.1157, 0.6202, 0.7484], ["O", 0.7268, 0.509, 0.3919], ["Hf", 0.3887, 0.0511, 0.8613], ["Hf", 0.9854, 0.821, 0.419], ["Ti", 0.9937, 0.9748, 0.7842], ["Hf", 0.3379, 0.1816, 0.3615], ["O", 0.6341, 0.9065, 0.0911], ["Hf", 0.0107, 0.7992, 0.0647], ["O", 0.3748, 0.339, 0.2924], ["O", 0.7126, 0.6973, 0.6061], ["O", 0.2877, 0.4377, 0.09], ["O", 0.0001, 0.103, 0.8827], ["O", 0.2409, 0.0909, 0.225], ["Hf", 0.0692, 0.354, 0.4661], ["O", 0.7628, 0.0776, 0.9574], ["Ti", 0.7785, 0.4062, 0.7432], ["O", 0.7562, 0.1212, 0.1763], ["O", 0.9506, 0.2713, 0.0497]]}, "structure_after_r2scan": {"lattice_angstrom": [[11.19, -0.084, -0.059], [-0.084, 11.093, 0.089], [-0.059, 0.089, 11.182]], "sites_fractional": [["O", 0.2522, 0.1607, 0.8515], ["O", 0.9112, 0.6743, 0.9583], ["O", 0.2535, 0.7741, 0.6596], ["O", 0.4299, 0.9977, 0.6865], ["O", 0.8112, 0.4568, 0.9398], ["O", 0.0786, 0.2485, 0.6318], ["O", 0.1199, 0.0225, 0.6929], ["Ti", 0.6636, 0.3712, 0.4928], ["Ti", 0.6221, 0.6729, 0.745], ["O", 0.0737, 0.8256, 0.8745], ["Hf", 0.2558, 0.4637, 0.9121], ["O", 0.6432, 0.3033, 0.6613], ["O", 0.4201, 0.8183, 0.2383], ["Ti", 0.9649, 0.3844, 0.9399], ["Ti", 0.2264, 0.7596, 0.8246], ["O", 0.6217, 0.745, 0.295], ["Hf", 0.9091, 0.0972, 0.0606], ["O", 0.4725, 0.6873, 0.7073], ["O", 0.3652, 0.8812, 0.4399], ["O", 0.0151, 0.5314, 0.5224], ["Hf", 0.9524, 0.6959, 0.7828], ["Hf", 0.3842, 0.4943, 0.411], ["Hf", 0.6065, 0.0908, 0.0686], ["O", 0.2799, 0.5995, 0.28], ["O", 0.1795, 0.2072, 0.4368], ["O", 0.5371, 0.2488, 0.1111], ["Hf", 0.7023, 0.9003, 0.9146], ["O", 0.0692, 0.4118, 0.2961], ["O", 0.6884, 0.9628, 0.3278], ["O", 0.6356, 0.8558, 0.7461], ["Hf", 0.4218, 0.8343, 0.6071], ["O", 0.3161, 0.8827, 0.8721], ["O", 0.2082, 0.8683, 0.2284], ["O", 0.8529, 0.8603, 0.7946], ["Ti", 0.2877, 0.7578, 0.3387], ["O", 0.1157, 0.3539, 0.8487], ["Hf", 0.4701, 0.406, 0.1283], ["O", 0.23, 0.4534, 0.5037], ["O", 0.7834, 0.664, 0.1569], ["Hf", 0.1791, 0.6173, 0.5711], ["O", 0.3386, 0.443, 0.7458], ["O", 0.578, 0.8553, 0.5108], ["O", 0.6206, 0.499, 0.7787], ["Ti", 0.1137, 0.2027, 0.7876], ["Hf", 0.803, 0.1189, 0.3527], ["Hf", 0.1473, 0.5155, 0.1784], ["Hf", 0.5443, 0.142, 0.6395], ["O", 0.4601, 0.0411, 0.2885], ["O", 0.805, 0.4191, 0.573], ["O", 0.4452, 0.1826, 0.5045], ["Ti", 0.0965, 0.0095, 0.2423], ["O", 0.5051, 0.5255, 0.2725], ["Hf", 0.7665, 0.8395, 0.2144], ["Ti", 0.7533, 0.5923, 0.0069], ["O", 0.6822, 0.0521, 0.5894], ["O", 0.5661, 0.0225, 0.8967], ["O", 0.6325, 0.5096, 0.1006], ["O", 0.409, 0.0351, 0.0492], ["O", 0.1394, 0.7311, 0.4327], ["O", 0.9566, 0.8628, 0.2433], ["O", 0.4439, 0.4165, 0.9415], ["O", 0.0801, 0.487, 0.0083], ["Ti", 0.5361, 0.8876, 0.3561], ["Hf", 0.7608, 0.8978, 0.6145], ["O", 0.8903, 0.3137, 0.7949], ["O", 0.9647, 0.1061, 0.245], ["O", 0.6847, 0.2448, 0.3986], ["O", 0.3542, 0.6581, 0.487], ["O", 0.8426, 0.7213, 0.3873], ["O", 0.9433, 0.7654, 0.5987], ["Hf", 0.0313, 0.0917, 0.5372], ["Ti", 0.657, 0.5886, 0.2594], ["O", 0.1002, 0.977, 0.4141], ["O", 0.4715, 0.2187, 0.7902], ["O", 0.0726, 0.6716, 0.1598], ["O", 0.9012, 0.0309, 0.6625], ["O", 0.0634, 0.9848, 0.0766], ["O", 0.6715, 0.7037, 0.915], ["Ti", 0.3516, 0.9672, 0.1843], ["O", 0.5193, 0.4421, 0.5111], ["O", 0.9334, 0.2201, 0.4489], ["Hf", 0.8415, 0.5977, 0.5249], ["O", 0.2754, 0.6391, 0.9212], ["Ti", 0.4818, 0.3884, 0.7855], ["O", 0.8535, 0.5614, 0.7277], ["O", 0.8493, 0.8877, 0.0478], ["O", 0.878, 0.9746, 0.458], ["O", 0.1103, 0.6221, 0.7448], ["O", 0.7253, 0.5113, 0.3908], ["Hf", 0.3883, 0.0468, 0.8619], ["Hf", 0.9855, 0.8254, 0.4221], ["Ti", 0.995, 0.9747, 0.7841], ["Hf", 0.3374, 0.1808, 0.3651], ["O", 0.6359, 0.9061, 0.0941], ["Hf", 0.0092, 0.8006, 0.0621], ["O", 0.3741, 0.3397, 0.2978], ["O", 0.7141, 0.6973, 0.6082], ["O", 0.2901, 0.4372, 0.0922], ["O", 0.0009, 0.1033, 0.8802], ["O", 0.2424, 0.094, 0.2266], ["Hf", 0.07, 0.3575, 0.4639], ["O", 0.7609, 0.0785, 0.9564], ["Ti", 0.7745, 0.4053, 0.7413], ["O", 0.758, 0.1228, 0.174], ["O", 0.9525, 0.2706, 0.0485]]}, "run_times": ["r²SCAN and HSE06 on the channel's crystal in our DFT code (8 atoms): 8 s on 16 vCPUs (Intel Xeon).", "melt, quench and vibrations of the glass with PET-MAD, 6 runs (105 atoms): 1,919 to 3,175 s each on 4 vCPUs (AMD EPYC).", "r²SCAN relaxation of the glass in our DFT code, 6 runs (105 atoms): 136 to 359 s each on 16 vCPUs (AMD EPYC).", "levels of the glass in our DFT code, once with HSE06 and twice with dielectric-dependent PBE0, 6 runs (105 atoms): 445 to 846 s each on 16 vCPUs (AMD EPYC, Intel Xeon).", "melt and quench of the insulator on the channel with PET-MAD, 10 runs (270 atoms): 903 to 2,953 s each on 16 vCPUs (AMD EPYC, Intel Xeon).", "r²SCAN relaxation of the stack in our DFT code, 10 runs (366 atoms): 216 to 554 s each on 16 vCPUs (AMD EPYC, Intel Xeon)."]}